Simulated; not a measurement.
{"title": "Selective deposition: binding and first reactions of AlHMe₂ [hydridodimethylaluminium] on bare Ru(0001)", "notation": "A star marks what is bound to the surface. Me is methyl.", "series": [{"series": "Selective deposition: AlHMe₂ [hydridodimethylaluminium] on each surface", "what_changes": "the surface"}, {"series": "Selective deposition: each precursor on bare Ru(0001)", "what_changes": "the precursor"}], "method": {"slab": "The slab was cut from the bulk crystal, with 4 atomic layers. The lowest 2 are held at the bulk's places. For this record DFT relaxed all but the 32 held atoms of the slab's 64 (Ru₆₄), in a periodic cell of 10.79 by 10.79 Å at 120° (1.01 nm²) that is 25 Å high.", "dft": "Plane-wave PAW DFT, with a cutoff of 510 eV (around which the plane waves fade out), a 3×3 mesh of k-points shifted from Γ by 0.5 and 0.5 of a step, Gaussian smearing of 0.2 eV and a dipole correction. Each gas is one molecule in a box, at the same cutoff. Structures were converged on r²SCAN+rVV10's own forces, to 0.03 eV/Å unless a doubt says otherwise, by our optimiser, in which a learned potential only chooses the next point. Each energy is then a single point with a search for lower electronic states, magnetic ones included. The values in optB88-vdW, rev-vdW-DF2 and RPBE are such single points on r²SCAN+rVV10's structures, and not those methods' own minima or saddles. RPBE has no dispersion term, so can put a state that dispersion binds, as it does a large adsorbed molecule, far too high.", "search_for_poses": "Poses of the whole molecule were proposed by the learned potential PET-MAD-S 1.6.0 and another learned potential, from 240 starts and by brief heating. DFT relaxed 6 of the lowest. The bound state is the lowest that stayed whole, of those and of the reactions' own starts, and a lower one may exist.", "search_for_reactions": "The sorts of reaction were chosen by rule, from the molecule's groups and the face's sites. Each was searched with the potential PET-MAD (PET-MAD-S 1.6, learned from r²SCAN without spin), with D3(BJ) added, from many docked starts at a few sites of each kind and from the lowest poses, by climbing from half-made bonds and by driving them. DFT followed the likeliest paths of the likeliest sorts, going by their tops and by how firmly their products are held. A product is its own path's, where one was joined, and a lower one may lie at another site. No barrier was searched for between the gas, the bound state and a path's own start. A lower path, or another reaction altogether, may exist.", "warnings": "The optimiser's points go through the program's interface for dynamics, which can warn of a trajectory's energy whenever the search jumps to an unrelated structure. A real change of electronic state at a given structure shows against its single point, and is then listed as a doubt.", "states": "All of these are r²SCAN+rVV10's, unless a key names another method. An atom's number is its place in the cell, and a bonded neighbour is any atom within about 1.3 times the sum of the covalent radii, which at a saddle can be a mere contact. Energies count from the surface before the step, with any arriving gas far away. An imaginary wavenumber is from DFT's curvature along a direction that the optimiser's model gave, so its size is a lower limit. Where a molecule has no bound empty level, its LUMO is a state of its box. A d band's centre is taken from 10 eV below the Fermi level to 5 eV above. The dipole is the whole cell's, and is positive where its positive end is on top. Positions are those of the molecule and the atoms that hold it, with the vacuum along +z."}, "known_errors": ["This method's transition states missed our check against measurements: r²SCAN+rVV10 put 18 of 19, mostly of small molecules on silicon and metals, lower against the gas than experiments do, and was off by 0.38 eV on average (76% of their mean size, or 3.7 decades in a rate at 250 °C), and rev-vdW-DF2 by 0.30 eV (59%). A second check judged r²SCAN+rVV10's mean errors by pass marks that we fixed beforehand. Its measurements are mostly of small molecules, and its desorptions mostly of weakly bound ones, near 200 K. The 55 free-energy barriers to desorption from metals were 22% off, mostly too high, which passes, but is no better than guessing one value for all (rev-vdW-DF2 was 30% off, mostly too low, and misses). Without Au and Ag r²SCAN+rVV10's error is 32%, which would miss. The 31 on bare oxides and graphite were 18% off, which passes (rev-vdW-DF2 was 29% off, and misses). The 20 prefactors of desorption were 1.5 decades off, mostly too high, which only just passes, but is no better than guessing one value for all. The 16 free-energy barriers to a first reaction on metals were 26% off, mostly too low, which misses (rev-vdW-DF2 was 26% off, mostly too low, and misses). The 14 free-energy barriers to a layer's decomposition on metals were 51% off, mostly too high, which misses, and is no better than guessing one value for all (rev-vdW-DF2 was 50% off, and misses). The worst was four times too high, in a perfect layer that left its fragments no free site, and 3 more layers gave no value. The 10 chances that a precursor reacts at a collision were 4.2 decades off, too high in 8, which misses, and is no better than guessing one value for all (rev-vdW-DF2 was 4.0 decades off, too high in 8, and misses). About half of those references are our estimates from the dose that saturates a face, whereas the calculation is for its best site. The 12 chances that H₂ or CH₄ reacts at a collision with a metal were 1.6 decades off, too high in 12, which passes (rev-vdW-DF2 was 1.0 decades off, too high in 10, and passes). The 43 full layers' densities were 27% off, which misses. On metals the outcome was right for 42 of 43 molecules that react on heating, and 18 of 27 that leave whole, which misses. Another 5 of its slowest cases hadn't ended. No rate was checked for a precursor of Mo, Ru or Hf, on a native oxide, or for any precursor on a layer.", "In r²SCAN+rVV10, 39 bound states moved by 0.02 eV on average (1% of the binding), and by 0.2 eV at most. The tops of 34 fastest reactions moved by 0.11 eV (11% of the barrier): four were lower by 0.1 to 0.5 eV, and three were higher, the worst by 0.8 and 1.2 eV. Once a slower reaction's top fell by 0.5 eV, which made it the fastest. Both searches share their potentials and their rules for sites, so they can miss the same path.", "Outside the rates, energies are electronic ones, extrapolated to no smearing, with no zero-point, thermal or entropy terms and no spin–orbit coupling. They hold for this slab and coverage, and the slab's size wasn't varied for this case.", "The face is one ideal slab, without steps, defects or impurities other than any that its description names, and it carries one such molecule in each cell.", "These are calculated steps on ideal slabs, and no forecast of whether or where a film grows, even where the methods agree. A rule that we built on such steps called 22 of 50 published cases of selective deposition rightly (44%), where always saying “no selectivity” gets 25."], "binding": {"value": {"quantity": "adsorption energy, which is negative where it binds. With its sign turned it's the barrier to desorption, if none lies in the way of adsorption", "eV": {"r²SCAN+rVV10": -2.99, "optB88-vdW": -2.35, "rev-vdW-DF2": -2.5, "RPBE": -1.3}, "agreement": "The slab's 3 methods with dispersion agree on the sign, and span 0.64 eV, or 21% of r²SCAN+rVV10's value. RPBE, without dispersion, has the same sign as r²SCAN+rVV10."}, "relaxed_poses_above_the_lowest_in_r²SCAN+rVV10_eV": "0.00 (it reacted), 0.00 (it reacted), 0.24 (it reacted), 0.76, 0.82, 3.13. These are the relaxations' own energies, before any search for a lower magnetic state.", "held_by": "3 bonds between its Al and the face's Ru and 1 bond between its H and the face's Ru", "shortest_distances_Å": {"its Al to the face's Ru": 2.47, "its H to the face's Ru": 1.71}, "its_most_stretched_bond": "Al–H, by 15%", "states": {"the surface alone": {"bonded_neighbours_Å": {"Ru58": "9 Ru at 2.57 to 2.70", "Ru62": "9 Ru at 2.57 to 2.70"}, "bader_charges_e": {"Ru58": -0.06, "Ru62": -0.06}, "work_function_eV": 5.15, "d_band_centres_from_the_fermi_level_eV": {"Ru58": -1.65, "Ru62": -1.65}, "dipole_e_Å": 0.02}, "the free molecule": {"bonded_neighbours_Å": {"Al65": "H66 1.59, C67 1.95, C71 1.95"}, "bader_charges_e": {"Al65": 2.32}, "homo_lumo_gap_eV": {"r²SCAN+rVV10": 5.52}}, "the bound molecule": {"bonded_neighbours_Å": {"Ru58": "Al65 2.52, 9 Ru at 2.61 to 2.86", "Ru62": "H66 1.71, Al65 2.47, 9 Ru at 2.61 to 2.85", "Al65": "H66 1.83, C71 1.99, C67 1.99, Ru62 2.47, Ru58 2.52, Ru63 2.52"}, "bader_charges_e": {"Ru58": -0.16, "Ru62": -0.23, "Al65": 2.31, "sum over the atoms from the gas": 0.43}, "work_function_eV": 4.31, "dipole_e_Å": 0.47}}, "vibrations": {"method": "r²SCAN+rVV10, harmonic, with imaginary wavenumbers written as negative", "moving_atoms": "C2H7Al", "zero_point_energy_less_the_reactants_eV": 0.01, "wavenumbers_per_cm": [3094, 3092, 3014, 3012, 2783, 2782, 1593, 1404, 1396, 1368, 1357, 1199, 1190, 973, 664, 639, 607, 575, 520, 447, 372, 259, 242, 233, 203, 179, 171, 114, 106, 99]}, "positions_Å": "Ru58 5.31 3.07 12.38; Ru62 8.16 3.07 12.37; Ru63 6.74 5.55 12.38; Al65 6.79 3.87 14.26; H66 8.36 2.95 14.06; C67 5.26 2.78 14.94; H68 5.68 1.92 15.46; H69 4.44 2.35 14.33; H70 4.75 3.45 15.64; C71 6.98 5.72 14.96; H72 6.16 5.84 15.68; H73 7.94 5.79 15.46; H74 6.92 6.64 14.34"}, "reactions": [{"sort": "scission of its Al–Me bond", "equation": "AlHMe₂ → AlHMe* + Me*", "reacting_bonds": {"where_the_path's_search_began": "with the molecule's Al brought to a Ru atom bonded to nine Ru, and its C to a Ru atom bonded to nine Ru", "bonds_to_break": ["Al65–C67"], "pairs_that_the_search_drew_together": ["Al65–Ru50", "C67–Ru49"]}, "outcome": "No barrier was found along this path. DFT followed it downhill to the reacted state. It starts 0.28 eV below the reactants apart, with the gas's nearest atom 3.5 Å from one of the surface's. The product has a lower form, which a learned potential found and DFT relaxed, and the way to it wasn't calculated. The reaction energy is that form's.", "doubts": ["Some of these results are doubtful; see the notes after them."], "values": [{"quantity": "reaction energy with all the products on the surface, from the reactants apart", "eV": {"r²SCAN+rVV10": -3.74, "optB88-vdW": -3.1, "rev-vdW-DF2": -3.33, "RPBE": -2.21}, "agreement": "The slab's 3 methods with dispersion agree on the sign, and span 0.64 eV, or 17% of r²SCAN+rVV10's value. RPBE, without dispersion, has the same sign as r²SCAN+rVV10."}], "states": [{"state": "the path's start", "is": "no minimum, but the point from which DFT's free relaxation began, as the potential's search placed it", "energy_eV": -0.28, "lengths_Å": {"Al65–C67": 1.95, "Al65–Ru50": 4.72, "C67–Ru49": 4.73}}, {"state": "the path's end", "is": "a minimum", "energy_eV": -3.53, "lengths_Å": {"Al65–C67": 2.96, "Al65–Ru50": 2.5, "C67–Ru49": 2.17}, "bonded_neighbours_Å": {"Ru49": "C67 2.17, 9 Ru at 2.61 to 2.83, Al65 2.63", "Ru50": "H66 1.67, Al65 2.50, 9 Ru at 2.61 to 2.83", "Al65": "H66 1.92, C71 1.94, Ru61 2.48, Ru50 2.50, Ru49 2.63", "C67": "H69 1.09, H70 1.10, H68 1.16, Ru49 2.17, Ru53 2.35"}, "bader_charges_e": {"Ru49": -0.14, "Ru50": -0.23, "Al65": 2.08, "C67": -0.34, "sum over the atoms from the gas": 0.62}, "work_function_eV": 4.65, "dipole_e_Å": 0.29, "other_bonds_since_the_reactants": "Ru49–Al65, Ru50–H66, Ru53–C67, Ru53–H68 and Ru61–Al65 formed, and Al65–H66 parted"}, {"state": "the settled product", "bonded_neighbours_Å": {"Ru49": "C67 2.29, 9 Ru at 2.57 to 2.76", "Ru50": "H66 1.67, Al65 2.50, 9 Ru at 2.61 to 2.77", "Al65": "H66 1.92, C71 1.95, Ru50 2.50, Ru62 2.55, Ru61 2.60", "C67": "H70 1.11, H69 1.12, H68 1.12, Ru53 2.28, Ru52 2.29, Ru49 2.29"}, "bader_charges_e": {"Ru49": 0.1, "Ru50": -0.23, "Al65": 2.02, "C67": -0.43}, "work_function_eV": 4.6, "dipole_e_Å": 0.32}], "positions_Å": {"the settled product": "Ru49 1.37 0.75 12.32; Ru50 0.03 3.14 12.36; Ru52 2.70 -1.53 12.33; Ru53 4.02 0.78 12.33; Ru61 -1.37 0.75 12.32; Ru62 -2.73 3.12 12.31; Al65 -1.33 2.40 14.32; H66 0.34 3.29 14.00; C67 2.71 0.00 14.03; H68 3.61 0.51 14.44; H69 2.73 -1.04 14.44; H70 1.83 0.50 14.49; C71 -1.41 2.31 16.26; H72 -2.27 1.73 16.60; H73 -0.51 1.84 16.67; H74 -1.48 3.31 16.69"}, "notes_on_the_results": {"doubts": ["By the path's end, Ru49–Al65, Ru50–H66 and Ru61–Al65 formed, and Al65–H66 parted too. The energies include that."]}}, {"sort": "scission of one of its C–H bonds", "equation": "AlHMe₂ → AlCH₄* + CH₂* + H*, in which further bonds part too", "reacting_bonds": {"where_the_product's_search_began": "at a C bonded to one Al and three H, with the molecule's H brought to a Ru atom bonded to nine Ru, and its C to a Ru atom bonded to nine Ru", "bonds_to_break": ["C67–H69"], "pairs_that_the_search_drew_together": ["H69–Ru55", "C67–Ru51"]}, "outcome": "No path for this step was found, so the barrier is unknown. The search ended thus: “It reacted in another way first.” The product is the lowest that a separate search with the potential found, relaxed by DFT.", "doubts": ["Some of these results are doubtful; see the notes after them."], "values": [{"quantity": "reaction energy with all the products on the surface, from the reactants apart", "eV": {"r²SCAN+rVV10": -3.99, "optB88-vdW": -3.23, "rev-vdW-DF2": -3.52, "RPBE": -2.3}, "agreement": "The slab's 3 methods with dispersion agree on the sign, and span 0.76 eV, or 19% of r²SCAN+rVV10's value. RPBE, without dispersion, has the same sign as r²SCAN+rVV10."}], "states": [{"state": "the surface after the step", "is": "a minimum", "energy_eV": -3.99, "lengths_Å": {"C67–H69": 2.73, "H69–Ru55": 1.93, "C67–Ru51": 2.07}, "bonded_neighbours_Å": {"Ru51": "H69 1.81, C67 2.07, Al65 2.55, 9 Ru at 2.70 to 2.78", "Ru55": "H69 1.93, 9 Ru at 2.58 to 2.74", "C67": "H70 1.10, H68 1.20, Ru51 2.07, Ru52 2.08, Ru63 2.16", "H69": "Ru51 1.81, Ru56 1.93, Ru55 1.93"}, "bader_charges_e": {"Ru51": -0.14, "Ru55": 0.02, "C67": -0.54, "H69": -0.26, "sum over the atoms from the gas": 0.22}, "work_function_eV": 4.71, "dipole_e_Å": 0.26, "other_bonds_since_the_reactants": "Ru50–Al65, Ru51–Al65, Ru51–H69, Ru52–C67, Ru56–H69, Ru62–Al65, Ru62–H66, Ru63–C67 and 1 more formed, and Al65–H66 and Al65–C67 parted"}], "notes_on_the_results": {"doubts": ["By the surface after the step, Ru50–Al65, Ru51–Al65, Ru52–C67, Ru62–Al65, Ru62–H66 and Ru63–C67 formed, and Al65–H66 and Al65–C67 parted too. The energies include that."]}}, {"sort": "scission of its Al–H bond", "equation": "AlHMe₂ → AlCH₃* + H* + CH₃*, in which further bonds part too", "reacting_bonds": {"where_the_product's_search_began": "over one Ru atom", "bonds_to_break": ["Al65–H66"], "pairs_that_the_search_drew_together": ["Al65–Ru55", "H66–Ru55"]}, "outcome": "No path for this step was found, so the barrier is unknown. The search ended thus: “It reacted in another way first.” The product is the lowest that a separate search with the potential found, relaxed by DFT. The product has a lower form, which a learned potential found and DFT relaxed, and the way to it wasn't calculated. The reaction energy is that form's.", "doubts": ["Some of these results are doubtful; see the notes after them."], "values": [{"quantity": "reaction energy with all the products on the surface, from the reactants apart", "eV": {"r²SCAN+rVV10": -3.79, "optB88-vdW": -3.15, "rev-vdW-DF2": -3.4, "RPBE": -2.26}, "agreement": "The slab's 3 methods with dispersion agree on the sign, and span 0.64 eV, or 17% of r²SCAN+rVV10's value. RPBE, without dispersion, has the same sign as r²SCAN+rVV10."}], "states": [{"state": "the settled product", "bonded_neighbours_Å": {"Ru55": "H66 1.89, 9 Ru at 2.59 to 2.73", "Al65": "C71 1.95, Ru58 2.53, Ru59 2.53, Ru54 2.57", "H66": "Ru55 1.89, Ru50 1.89, Ru51 1.89"}, "bader_charges_e": {"Ru55": 0.04, "Al65": 1.93, "H66": -0.29}, "work_function_eV": 4.61, "dipole_e_Å": 0.32}], "notes_on_the_results": {"doubts": ["By the surface after the step, Ru57–C67, Ru59–Al65, Ru60–Al65, Ru60–C67 and Ru61–C67 formed, and Al65–C67 parted too. The energies include that."]}}], "rates": {"about": "Rates are by transition-state theory, from each named method's energies on r²SCAN+rVV10's structures, with a value for each temperature. The spread is the range of the methods' logarithms. rev-vdW-DF2 and optB88-vdW are close kin, so their agreement shows little. Gases are ideal, with their translation, rigid rotation, symmetry number and spin. Calculated vibrations are r²SCAN+rVV10's harmonic ones, of the whole molecule and of the surface's light atoms that it engages. A small imaginary one counts as real, and any under 50 cm⁻¹ is raised to that. Estimated vibrations come from a rule of ours, which turns a gas's rigid motions into soft vibrations and is fitted to calculated ones, so their prefactors are only typical ones. On 919 calculated states, most of them outside that fit, it misses the free energy's thermal part by 12% on average (about 13-fold in a rate at 280 °C), and by far more with bulky ligands, so it's shifted to match a like calculated state where there is one. Every site is taken to cover 0.2 nm², to match the calculated one, to ignore its neighbours and to trap each molecule that strikes it while it's empty. Desorption follows from that by detailed balance. “At once” marks a constant over kT/h, about 10¹³ s⁻¹, where this theory fails and no spread is given. A reaction's rate is how fast an unreacted site is converted for good, if that were its only reaction. A product can fall back until its by-product leaves, or until a further step uses it up, which is assumed to take a second. Only the time that a site spends unreacted is counted, so a rate can exceed that step's. A reaction with no barrier, whose product lies below the bound molecule, is taken straight from the gas, with no wait as that molecule, so its rate is an upper limit. An H atom that splits off an arriving molecule on a metal is assumed not to return. The rate includes the wait for a molecule, so it can't exceed the collisions, and methods that all reach that limit may still differ on the barrier. Tunnelling, other conformers and a weakly bound molecule's free gliding are left out, so the spread isn't the whole error. These are single steps on an ideal face, and not rates of growth.", "celsius": [150, 250, 350, 450], "gas_pressure_Pa": 10, "log10_collisions_with_a_site_per_second": [4.5, 4.5, 4.4, 4.4], "the_whole_molecule": {"vibrations": "calculated", "entropy_of_adsorption_J_per_mol_K_at_250_C_and_1_bar": -202, "desorption": {"log10_prefactor_per_second_at_250_C": 18.8, "arrhenius_activation_energy_eV_at_250_C": {"r²SCAN+rVV10": 2.94, "rev-vdW-DF2": 2.44, "optB88-vdW": 2.3}, "log10_rate_constant_per_second": {"r²SCAN+rVV10": [-16.2, -9.5, -5.0, -1.7], "rev-vdW-DF2": [-10.3, -4.7, -1.0, 1.7], "optB88-vdW": [-8.6, -3.4, 0.2, 2.7], "spread": [7.6, 6.1, 5.2, 4.4]}}, "log10_share_of_sites_taken_if_it_did_not_react": {"r²SCAN+rVV10": [0.0, 0.0, 0.0, 0.0], "rev-vdW-DF2": [0.0, 0.0, 0.0, 0.0], "optB88-vdW": [0.0, 0.0, 0.0, 0.0], "spread": [0.0, 0.0, 0.0, 0.0]}}, "reactions": [{"equation": "AlHMe₂ → AlHMe* + Me*", "note": "No barrier was found on the path to its product, so its rate is an upper limit.", "vibrations": "calculated", "log10_chance_that_a_colliding_molecule_reacts_before_it_leaves": {"r²SCAN+rVV10": [0.0, 0.0, 0.0, 0.0], "rev-vdW-DF2": [0.0, 0.0, 0.0, 0.0], "optB88-vdW": [0.0, 0.0, 0.0, 0.0], "spread": [0.0, 0.0, 0.0, 0.0]}, "log10_rate_per_site_per_second_if_it_were_the_only_reaction": {"r²SCAN+rVV10": [4.5, 4.5, 4.4, 4.4], "rev-vdW-DF2": [4.5, 4.5, 4.4, 4.4], "optB88-vdW": [4.5, 4.5, 4.4, 4.4], "spread": [0.0, 0.0, 0.0, 0.0]}}, {"equation": "AlHMe₂ → AlCH₄* + CH₂* + H*, in which further bonds part too", "note": "No path was found, so it has no rate."}, {"equation": "AlHMe₂ → AlCH₃* + H* + CH₃*, in which further bonds part too", "note": "No path was found, so it has no rate."}]}, "run_times": ["placing of the adsorbate's starts, by geometry alone: 3 s on 4 vCPUs (AMD EPYC).", "relaxations with a learned potential, and not DFT, 2 runs (74 atoms): 3 to 34 s each on one shared H100.", "anneals by molecular dynamics, and relaxations with a learned potential, and not DFT, 4 runs (74 atoms): 32 to 79 s each on one shared H100.", "search for poses with the learned potential PET-MAD-S 1.6.0 and D3 (74 atoms): 921 s on 16 vCPUs (AMD EPYC).", "r²SCAN+rVV10 relaxation, with the learned potential PET-MAD choosing the steps, 11 runs (64 to 74 atoms): 82 to 1,391 s each on 16 vCPUs (AMD EPYC, Intel Xeon).", "r²SCAN+rVV10 single point, with a search for lower electronic states, 12 runs (64 to 74 atoms): 472 to 2,191 s each on 16 vCPUs (AMD EPYC, Intel Xeon).", "r²SCAN+rVV10 relaxation of a molecule in the DFT code, with the learned potential PET-MAD choosing the steps (10 atoms): 53 s on 8 vCPUs (Intel Xeon).", "r²SCAN+rVV10 single point of a molecule in the DFT code, with a search for lower electronic states (10 atoms): 37 s on 8 vCPUs (Intel Xeon).", "search for the step's paths with the learned potential PET-MAD and D3(BJ), 3 runs (74 atoms): 1,097 to 2,062 s each on 16 vCPUs (AMD EPYC, Intel Xeon).", "r²SCAN+rVV10 search for saddles and their ends in the DFT code, with the learned potential PET-MAD choosing the steps, 3 runs (74 atoms): 2,830 to 17,617 s each on 32 vCPUs (Intel Xeon).", "search for the lowest product with the learned potential PET-MAD and D3(BJ), 2 runs (74 atoms): 291 s each on 16 vCPUs (AMD EPYC, Intel Xeon).", "r²SCAN+rVV10 search near a path's top in the DFT code, with the learned potential PET-MAD choosing the steps, 4 runs (74 atoms): 1,170 to 3,331 s each on 16 vCPUs (AMD EPYC, Intel Xeon).", "rev-vdW-DF2 single point, with a search for lower electronic states, 7 runs (64 to 74 atoms): 217 to 839 s each on 16 vCPUs (AMD EPYC, Intel Xeon).", "optB88-vdW single point, with a search for lower electronic states, 7 runs (64 to 74 atoms): 218 to 1,383 s each on 16 vCPUs (AMD EPYC, Intel Xeon).", "RPBE single point, with a search for lower electronic states, 7 runs (64 to 74 atoms): 271 to 951 s each on 16 vCPUs (AMD EPYC, Intel Xeon).", "rev-vdW-DF2 single point of a molecule in the DFT code, with a search for lower electronic states (10 atoms): 30 s on 8 vCPUs (AMD EPYC).", "optB88-vdW single point of a molecule in the DFT code, with a search for lower electronic states (10 atoms): 28 s on 8 vCPUs (AMD EPYC).", "RPBE single point of a molecule in the DFT code, with a search for lower electronic states (10 atoms): 18 s on 8 vCPUs (AMD EPYC).", "r²SCAN+rVV10 force constants by finite differences in the DFT code, 2 runs (74 atoms): 2,239 to 7,036 s each on 16 vCPUs (AMD EPYC, Intel Xeon).", "r²SCAN+rVV10 force constants by finite differences in the DFT code (10 atoms): 370 s on 8 vCPUs (Intel Xeon)."]}